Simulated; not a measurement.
{"formula": "BaAgBSe3", "space_group": "C2/m", "property": "refractive index and optical absorption", "method": {"name": "r²SCAN+rVV10 by independent particles, moved to HSE06's gap, without excitons, local fields, phonons or spin–orbit coupling", "program": "dft", "known_error": "In our tests on 54 crystals with direct gaps over 1.2 eV, it missed the refractive index measured below the gap by 3% on average, while Abbe numbers were about a quarter too high, and absorption near the edge was often only half the measured."}, "notes": ["Local fields, which are strong in a molecule or a molecular ion, would lower the index most along its bonds, and can halve the birefringence.", "The onsets share the error of HSE06's gap. In our tests on 80 compounds of Cu or Ag, HSE06 missed the measured gap by 0.35 eV on average, and was usually too narrow.", "Coordinates of k are in the reciprocal axes of the conventional cell.", "The remaining notes are on the crystal's structure and ground state.", "r²SCAN+rVV10 puts Cu's and Ag's filled d levels too high, so such a compound's gap is typically 0.6 to 1.1 eV too narrow, and can close."], "values": {"refractive_index_at_long_wavelengths": 2.5, "electronic_permittivity": 6.25, "refractive_index_at_589_nm": 2.75, "refractive_index_at_589_nm_by_polarisation": {"at 6° from c": 2.48, "nearly perpendicular to the bc plane": 2.79, "along b": 3.01}, "birefringence_at_long_wavelengths": 0.273, "birefringence_at_589_nm": 0.531, "abbe_number": null, "onset_of_direct_absorption_at_1_per_μm_eV": 1.85, "onset_above_band_gap_eV": 0.05, "onset_of_direct_absorption_at_10_per_μm_eV": 3.07, "direct_absorption_at_589_nm_per_μm": 5.5, "efficiency_of_an_ideal_solar_cell_0.5_μm_thick_by_direct_absorption_percent": 24.7}, "structure": {"cell": {"a": 11.781, "b": 6.911, "c": 8.331, "beta": 116.1}, "sites": [["Ag", "4g", 0, 0.2076, 0], ["Ba", "4i", 0.202, 0, 0.7254], ["B", "4i", 0.4607, 0, 0.2658], ["Se", "4i", 0.278, 0, 0.1627], ["Se", "8j", 0.0595, 0.2571, 0.3234]], "relaxed_in": "r²SCAN+rVV10", "starting_structure": "a calculated one from the Alexandria database"}, "ground_state": {"method": "r²SCAN+rVV10", "program": "dft", "energy_above_hull_meV_per_atom": 52, "magnetic_order": "none"}, "notes_on_the_results": {"notes": ["Every transition is moved up by 0.50 eV, which makes the least direct gap 1.85 eV, as in HSE06. The band gap in HSE06 is 1.80 eV, and without phonons nothing is absorbed between the two.", "The transition across r²SCAN+rVV10's least direct gap, at a point near k = (0.51, 0, −0.14), is weak: its Kane energy 2|p|²/m is 0.90 eV, as a mean over polarisations. The first transition at that point whose mean Kane energy is 1 eV or more lies 1.20 eV higher.", "Some polarisation reaches 1 per μm at 1.85 eV, and at 2.80 eV all of them do, a spread of 0.95 eV. The first polarisation lies along b and the last at 3° from c, 90° apart.", "Up to 9 eV, the mean ε₂, smoothed, has peaks of 1.5 at 2.3 eV and 8.7 at 5.5 eV.", "Light of 589 nm lies above the direct gap, so the index there is the real part of a complex one, which we haven't tested and which can change fast with the wavelength. The mean index doesn't rise from 656 nm to 486, where it is 2.85 and 2.64, so it has no Abbe number.", "Sunlight (AM1.5G) offers 19.5 mA/cm² above the band gap of 1.80 eV, of which a film 500 nm thick on a mirror, with no reflection at its front, absorbs 17.9. With only the radiative loss of a perfect absorber with that gap, a film's efficiency would be 24.7%."]}, "run_times": {"this_property": ["HSE06 single point with band energies (12 atoms, 48 k-points, bands at 6 k-points): 41 s on 16 vCPUs (AMD EPYC).", "r²SCAN+rVV10 single point with independent-particle optics, 2 runs (12 atoms, 60 k-points): 45 s (1 k-point for the optics, 29 empty bands) and 11 min (66 empty bands) on 4 vCPUs (AMD EPYC).", "Together these used 60 vCPU-minutes."]}}